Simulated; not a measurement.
{"formula": "Sr3Hf2O7", "space_group": "Ccce", "property": "shifts of the vibrations at Γ with pressure", "method": {"name": "harmonic modes at Γ, from force constants by perturbation theory in r²SCAN, in cells with 2% less and more volume, with the shape and atoms relaxed", "program": "The DFT code, with our own scripts for the modes and their slopes", "known_error": "In our tests on 14 insulators without moments, half of 62 measured slopes, all under 10 cm⁻¹ per GPa, were met within 0.4, and nine in ten within 1.1."}, "notes": ["A Grüneisen parameter is −d ln ν/d ln V, and a slope is that times the frequency over the bulk modulus, both at zero pressure and 0 K.", "A line whose frequency is imaginary or zero is given no shift.", "Under 50 cm⁻¹ neither a Grüneisen parameter nor a slope counts as a value, since a small error in the forces can change them much.", "In our tests, two codes' Grüneisen parameters differed by up to 0.15 for lines above 170 cm⁻¹, and mostly by up to 0.4 for those from 90 to 150, and none under 90 was compared. For a line near 90 cm⁻¹ that pressure softens fast, they were −5.9 and −4.4.", "Polar modes are taken at their transverse frequencies.", "A negative frequency is an imaginary one.", "Wavevectors q are in the reciprocal axes of the conventional cell. After ≡ comes the shortest equivalent one.", "The values leave out spin–orbit coupling.", "The remaining notes are on the crystal's structure and ground state.", "The gap in r²SCAN is typically 20 to 30% too narrow, by our tests."], "caution": "Some of these results are doubtful; see the notes after them.", "values": {"highest_mode_slope_cm-1_per_GPa": null, "highest_mode_gruneisen_parameter": null, "least_gruneisen_parameter_of_modes_from_50_cm-1": null, "modes": [{"frequency_cm-1": -76, "symmetry": "B3g", "allowed_in": "Raman", "gruneisen_parameter": null, "slope_cm-1_per_GPa": null, "kinetic_energy_and_motion": "O 74%, Sr 26%"}, {"frequency_cm-1": -38, "symmetry": "B1g", "allowed_in": "Raman", "gruneisen_parameter": null, "slope_cm-1_per_GPa": null, "kinetic_energy_and_motion": "O 58%, Sr 41%"}, {"frequency_cm-1": 7, "symmetry": "B3u", "allowed_in": "infrared", "gruneisen_parameter": null, "slope_cm-1_per_GPa": null, "kinetic_energy_and_motion": "Sr 58%, O 42%"}, {"frequency_cm-1": 52, "symmetry": "B3g", "allowed_in": "Raman", "gruneisen_parameter": null, "slope_cm-1_per_GPa": null, "kinetic_energy_and_motion": "Sr 85%"}, {"frequency_cm-1": 59, "symmetry": "B3u", "allowed_in": "infrared", "gruneisen_parameter": null, "slope_cm-1_per_GPa": null, "kinetic_energy_and_motion": "Sr 77%, O 17%"}, {"frequency_cm-1": 62, "symmetry": "B1u", "allowed_in": "infrared", "gruneisen_parameter": null, "slope_cm-1_per_GPa": null, "kinetic_energy_and_motion": "Sr 74%, O 25%"}, {"frequency_cm-1": 66, "symmetry": "B3g", "allowed_in": "Raman", "gruneisen_parameter": null, "slope_cm-1_per_GPa": null, "kinetic_energy_and_motion": "Sr 49%, Hf 40%"}, {"frequency_cm-1": 66, "symmetry": "B1g", "allowed_in": "Raman", "gruneisen_parameter": null, "slope_cm-1_per_GPa": null, "kinetic_energy_and_motion": "Sr 75%, Hf 20%"}, {"frequency_cm-1": 67, "symmetry": "B1u", "allowed_in": "infrared", "gruneisen_parameter": null, "slope_cm-1_per_GPa": null, "kinetic_energy_and_motion": "Sr 81%, O 15%"}, {"frequency_cm-1": 68, "symmetry": "B1g", "allowed_in": "Raman", "gruneisen_parameter": null, "slope_cm-1_per_GPa": null, "kinetic_energy_and_motion": "Sr 58%, Hf 25%, O 17%"}, {"frequency_cm-1": 99, "symmetry": "B1u", "allowed_in": "infrared", "gruneisen_parameter": null, "slope_cm-1_per_GPa": null, "kinetic_energy_and_motion": "Sr 65%, O 28%"}, {"frequency_cm-1": 99, "symmetry": "B3u", "allowed_in": "infrared", "gruneisen_parameter": null, "slope_cm-1_per_GPa": null, "kinetic_energy_and_motion": "Sr 65%, O 28%"}, {"frequency_cm-1": 106, "symmetry": "B3g", "allowed_in": "Raman", "gruneisen_parameter": null, "slope_cm-1_per_GPa": null, "kinetic_energy_and_motion": "Sr 45%, Hf 41%"}, {"frequency_cm-1": 106, "symmetry": "B1g", "allowed_in": "Raman", "gruneisen_parameter": null, "slope_cm-1_per_GPa": null, "kinetic_energy_and_motion": "Hf 43%, Sr 42%"}, {"frequency_cm-1": 114, "symmetry": "B2g", "allowed_in": "Raman", "gruneisen_parameter": null, "slope_cm-1_per_GPa": null, "kinetic_energy_and_motion": "Sr 72%, Hf 22%"}, {"frequency_cm-1": 126, "symmetry": "B3u", "allowed_in": "infrared", "gruneisen_parameter": null, "slope_cm-1_per_GPa": null, "kinetic_energy_and_motion": "O 44%, Sr 33%, Hf 23%"}, {"frequency_cm-1": 132, "symmetry": "B2g", "allowed_in": "Raman", "gruneisen_parameter": null, "slope_cm-1_per_GPa": null, "kinetic_energy_and_motion": "Hf 57%, Sr 41%"}, {"frequency_cm-1": 143, "symmetry": "B3g", "allowed_in": "Raman", "gruneisen_parameter": null, "slope_cm-1_per_GPa": null, "kinetic_energy_and_motion": "Sr 51%, O 34%, Hf 15%"}, {"frequency_cm-1": 147, "symmetry": "Au", "allowed_in": "neither Raman nor infrared", "gruneisen_parameter": null, "slope_cm-1_per_GPa": null, "kinetic_energy_and_motion": "Sr 84%"}, {"frequency_cm-1": 154, "symmetry": "Ag", "allowed_in": "Raman", "gruneisen_parameter": null, "slope_cm-1_per_GPa": null, "kinetic_energy_and_motion": "Hf 81%"}, {"frequency_cm-1": 154, "symmetry": "B3g", "allowed_in": "Raman", "gruneisen_parameter": null, "slope_cm-1_per_GPa": null, "kinetic_energy_and_motion": "O 52%, Hf 30%, Sr 18%"}, {"frequency_cm-1": 155, "symmetry": "B1g", "allowed_in": "Raman", "gruneisen_parameter": null, "slope_cm-1_per_GPa": null, "kinetic_energy_and_motion": "O 50%, Sr 25%, Hf 25%"}, {"frequency_cm-1": 163, "symmetry": "B2u", "allowed_in": "infrared", "gruneisen_parameter": null, "slope_cm-1_per_GPa": null, "kinetic_energy_and_motion": "Sr 78%, Hf 18%"}, {"frequency_cm-1": 165, "symmetry": "B1u", "allowed_in": "infrared", "gruneisen_parameter": null, "slope_cm-1_per_GPa": null, "kinetic_energy_and_motion": "O 50%, Hf 42%"}, {"frequency_cm-1": 167, "symmetry": "B2u", "allowed_in": "infrared", "gruneisen_parameter": null, "slope_cm-1_per_GPa": null, "kinetic_energy_and_motion": "Sr 63%, O 23%"}, {"frequency_cm-1": 168, "symmetry": "B2g", "allowed_in": "Raman", "gruneisen_parameter": null, "slope_cm-1_per_GPa": null, "kinetic_energy_and_motion": "Sr 78%, Hf 19%"}, {"frequency_cm-1": 175, "symmetry": "B3u", "allowed_in": "infrared", "gruneisen_parameter": null, "slope_cm-1_per_GPa": null, "kinetic_energy_and_motion": "O 56%, Hf 33%"}, {"frequency_cm-1": 175, "symmetry": "B1u", "allowed_in": "infrared", "gruneisen_parameter": null, "slope_cm-1_per_GPa": null, "kinetic_energy_and_motion": "O 58%, Hf 31%"}, {"frequency_cm-1": 179, "symmetry": "B1g", "allowed_in": "Raman", "gruneisen_parameter": null, "slope_cm-1_per_GPa": null, "kinetic_energy_and_motion": "O 43%, Sr 31%, Hf 26%"}, {"frequency_cm-1": 185, "symmetry": "Ag", "allowed_in": "Raman", "gruneisen_parameter": null, "slope_cm-1_per_GPa": null, "kinetic_energy_and_motion": "Sr 83%"}, {"frequency_cm-1": 196, "symmetry": "Au", "allowed_in": "neither Raman nor infrared", "gruneisen_parameter": null, "slope_cm-1_per_GPa": null, "kinetic_energy_and_motion": "Hf 88%"}, {"frequency_cm-1": 215, "symmetry": "B3g", "allowed_in": "Raman", "gruneisen_parameter": null, "slope_cm-1_per_GPa": null, "kinetic_energy_and_motion": "O 81%"}, {"frequency_cm-1": 216, "symmetry": "B1g", "allowed_in": "Raman", "gruneisen_parameter": null, "slope_cm-1_per_GPa": null, "kinetic_energy_and_motion": "O 84%"}, {"frequency_cm-1": 233, "symmetry": "B3u", "allowed_in": "infrared", "gruneisen_parameter": null, "slope_cm-1_per_GPa": null, "kinetic_energy_and_motion": "O 67%, Hf 22%"}, {"frequency_cm-1": 234, "symmetry": "B2u", "allowed_in": "infrared", "gruneisen_parameter": null, "slope_cm-1_per_GPa": null, "kinetic_energy_and_motion": "O 79%, Sr 19%"}, {"frequency_cm-1": 237, "symmetry": "Ag", "allowed_in": "Raman", "gruneisen_parameter": null, "slope_cm-1_per_GPa": null, "kinetic_energy_and_motion": "O 86%"}, {"frequency_cm-1": 238, "symmetry": "B1u", "allowed_in": "infrared", "gruneisen_parameter": null, "slope_cm-1_per_GPa": null, "kinetic_energy_and_motion": "O 84%"}, {"frequency_cm-1": 256, "symmetry": "B3u", "allowed_in": "infrared", "gruneisen_parameter": null, "slope_cm-1_per_GPa": null, "kinetic_energy_and_motion": "O 84%"}, {"frequency_cm-1": 263, "symmetry": "B3g", "allowed_in": "Raman", "gruneisen_parameter": null, "slope_cm-1_per_GPa": null, "kinetic_energy_and_motion": "O 85%"}, {"frequency_cm-1": 266, "symmetry": "B1u", "allowed_in": "infrared", "gruneisen_parameter": null, "slope_cm-1_per_GPa": null, "kinetic_energy_and_motion": "O 59%, Hf 40%"}, {"frequency_cm-1": 267, "symmetry": "B3u", "allowed_in": "infrared", "gruneisen_parameter": null, "slope_cm-1_per_GPa": null, "kinetic_energy_and_motion": "Hf 50%, O 50%"}, {"frequency_cm-1": 267, "symmetry": "B1g", "allowed_in": "Raman", "gruneisen_parameter": null, "slope_cm-1_per_GPa": null, "kinetic_energy_and_motion": "O 73%, Hf 26%"}, {"frequency_cm-1": 274, "symmetry": "B1u", "allowed_in": "infrared", "gruneisen_parameter": null, "slope_cm-1_per_GPa": null, "kinetic_energy_and_motion": "O 69%, Sr 15%, Hf 15%"}, {"frequency_cm-1": 276, "symmetry": "B2g", "allowed_in": "Raman", "gruneisen_parameter": null, "slope_cm-1_per_GPa": null, "kinetic_energy_and_motion": "O 92%"}, {"frequency_cm-1": 278, "symmetry": "Au", "allowed_in": "neither Raman nor infrared", "gruneisen_parameter": null, "slope_cm-1_per_GPa": null, "kinetic_energy_and_motion": "O 93%"}, {"frequency_cm-1": 285, "symmetry": "B2u", "allowed_in": "infrared", "gruneisen_parameter": null, "slope_cm-1_per_GPa": null, "kinetic_energy_and_motion": "O 82%, Hf 18%"}, {"frequency_cm-1": 293, "symmetry": "B3g", "allowed_in": "Raman", "gruneisen_parameter": null, "slope_cm-1_per_GPa": null, "kinetic_energy_and_motion": "O 45%, Hf 44%"}, {"frequency_cm-1": 313, "symmetry": "B1g", "allowed_in": "Raman", "gruneisen_parameter": null, "slope_cm-1_per_GPa": null, "kinetic_energy_and_motion": "O 60%, Hf 25%, Sr 15%"}, {"frequency_cm-1": 349, "symmetry": "B3u", "allowed_in": "infrared", "gruneisen_parameter": null, "slope_cm-1_per_GPa": null, "kinetic_energy_and_motion": "O 98%"}, {"frequency_cm-1": 357, "symmetry": "B1u", "allowed_in": "infrared", "gruneisen_parameter": null, "slope_cm-1_per_GPa": null, "kinetic_energy_and_motion": "O 96%"}, {"frequency_cm-1": 391, "symmetry": "B3g", "allowed_in": "Raman", "gruneisen_parameter": null, "slope_cm-1_per_GPa": null, "kinetic_energy_and_motion": "O 98%"}, {"frequency_cm-1": 393, "symmetry": "B1g", "allowed_in": "Raman", "gruneisen_parameter": null, "slope_cm-1_per_GPa": null, "kinetic_energy_and_motion": "O 98%"}, {"frequency_cm-1": 427, "symmetry": "B2g", "allowed_in": "Raman", "gruneisen_parameter": null, "slope_cm-1_per_GPa": null, "kinetic_energy_and_motion": "O 100%"}, {"frequency_cm-1": 430, "symmetry": "Ag", "allowed_in": "Raman", "gruneisen_parameter": null, "slope_cm-1_per_GPa": null, "kinetic_energy_and_motion": "O 90%"}, {"frequency_cm-1": 441, "symmetry": "Au", "allowed_in": "neither Raman nor infrared", "gruneisen_parameter": null, "slope_cm-1_per_GPa": null, "kinetic_energy_and_motion": "O 100%"}, {"frequency_cm-1": 483, "symmetry": "B2g", "allowed_in": "Raman", "gruneisen_parameter": null, "slope_cm-1_per_GPa": null, "kinetic_energy_and_motion": "O 98%; stretches Hf–O"}, {"frequency_cm-1": 503, "symmetry": "B2u", "allowed_in": "infrared", "gruneisen_parameter": null, "slope_cm-1_per_GPa": null, "kinetic_energy_and_motion": "O 99%; stretches Hf–O"}, {"frequency_cm-1": 505, "symmetry": "Au", "allowed_in": "neither Raman nor infrared", "gruneisen_parameter": null, "slope_cm-1_per_GPa": null, "kinetic_energy_and_motion": "O 98%; stretches Hf–O"}, {"frequency_cm-1": 553, "symmetry": "B3g", "allowed_in": "Raman", "gruneisen_parameter": null, "slope_cm-1_per_GPa": null, "kinetic_energy_and_motion": "O 98%; stretches Hf–O"}, {"frequency_cm-1": 553, "symmetry": "B1g", "allowed_in": "Raman", "gruneisen_parameter": null, "slope_cm-1_per_GPa": null, "kinetic_energy_and_motion": "O 98%; stretches Hf–O"}, {"frequency_cm-1": 557, "symmetry": "B3u", "allowed_in": "infrared", "gruneisen_parameter": null, "slope_cm-1_per_GPa": null, "kinetic_energy_and_motion": "O 99%; stretches Hf–O"}, {"frequency_cm-1": 557, "symmetry": "B1u", "allowed_in": "infrared", "gruneisen_parameter": null, "slope_cm-1_per_GPa": null, "kinetic_energy_and_motion": "O 99%; stretches Hf–O"}, {"frequency_cm-1": 573, "symmetry": "B2g", "allowed_in": "Raman", "gruneisen_parameter": null, "slope_cm-1_per_GPa": null, "kinetic_energy_and_motion": "O 100%; stretches Hf–O"}, {"frequency_cm-1": 592, "symmetry": "Ag", "allowed_in": "Raman", "gruneisen_parameter": null, "slope_cm-1_per_GPa": null, "kinetic_energy_and_motion": "O 95%; stretches Hf–O"}, {"frequency_cm-1": 623, "symmetry": "Ag", "allowed_in": "Raman", "gruneisen_parameter": null, "slope_cm-1_per_GPa": null, "kinetic_energy_and_motion": "O 100%; stretches Hf–O"}, {"frequency_cm-1": 625, "symmetry": "B2u", "allowed_in": "infrared", "gruneisen_parameter": null, "slope_cm-1_per_GPa": null, "kinetic_energy_and_motion": "O 100%; stretches Hf–O"}, {"frequency_cm-1": 718, "symmetry": "B2u", "allowed_in": "infrared", "gruneisen_parameter": null, "slope_cm-1_per_GPa": null, "kinetic_energy_and_motion": "O 98%; stretches Hf–O"}, {"frequency_cm-1": 811, "symmetry": "Au", "allowed_in": "neither Raman nor infrared", "gruneisen_parameter": null, "slope_cm-1_per_GPa": null, "kinetic_energy_and_motion": "O 100%; stretches Hf–O"}, {"frequency_cm-1": 822, "symmetry": "B2g", "allowed_in": "Raman", "gruneisen_parameter": null, "slope_cm-1_per_GPa": null, "kinetic_energy_and_motion": "O 100%; stretches Hf–O"}], "bulk_modulus_GPa": 140, "percent_change_of_axes_for_1_percent_of_volume": {"a": 0.38, "b": 0.23, "c": 0.39}}, "structure": {"origin_choice": 2, "cell": {"a": 5.729, "b": 21.286, "c": 5.728}, "sites": [["Sr", "4a", 0, 0.25, 0.25], ["Sr", "8f", 0, 0.0615, 0.25], ["Hf", "8f", 0, 0.6516, 0.25], ["O", "4b", 0, 0.25, 0.75], ["O", "8f", 0, 0.5537, 0.25], ["O", "16i", 0.1992, 0.1532, 0.0507]], "relaxed_in": "r²SCAN", "starting_structure": "a calculated one from the Materials Project"}, "ground_state": {"method": "r²SCAN", "program": "dft", "energy_above_hull_meV_per_atom": 11, "magnetic_order": "none"}, "notes_on_the_results": {"notes": ["The line at 7 cm⁻¹ would turn imaginary within the range of volume, so its slope holds only close to the relaxed crystal.", "An imaginary frequency means that in r²SCAN the crystal would distort along that vibration. Moving the atoms along the vibration at 76i cm⁻¹ would lower the space group to C2/c.", "No shift counts as a value, since the structure is unstable as calculated.", "Its harmonic spectrum, by frozen waves, has a mode of 77i cm⁻¹ at the zone-boundary point q = (1, 0, 0) ≡ (0, 1, 0), so the crystal may distort at 0 K, and all of this is for the undistorted structure."]}, "run_times": {"this_property": ["r²SCAN relaxation in a fixed cell, 6 runs (24 atoms, 128 k-points): from 23 s (6 steps) to 1.7 min (5 steps) on 16 vCPUs (AMD EPYC), summing to 4.3 min.", "r²SCAN DFPT Γ-point phonons with their ground state, 3 runs (24 atoms, 32 k-points): 45 to 57 s each on 16 vCPUs (AMD EPYC), summing to 2.5 min.", "Together these used 1.8 vCPU-hours."]}}